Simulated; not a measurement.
{"formula": "Ba2BSe4", "space_group": "P2_1/m", "property": "band gap", "method": {"name": "HSE06, without phonons or spin–orbit coupling", "program": "dft", "known_error": "In our tests HSE06 closed several narrow gaps, of up to 0.3 eV, and an optical one of 0.75 eV. A zero can also be false where the real crystal has a lower symmetry."}, "notes": ["The calculation keeps the crystal's symmetry, so it could miss a gap that needs orbitals or charges to order, or atoms to pair."], "structure": {"cell": {"a": 6.895, "b": 6.226, "c": 9.369, "beta": 107.43}, "sites": [["Ba", "2e", 0.1853, 0.25, 0.414], ["Ba", "2e", 0.2931, 0.25, 0.9643], ["B", "2e", 0.7238, 0.25, 0.7919], ["Se", "2e", 0.8377, 0.25, 0.0209], ["Se", "2e", 0.9208, 0.25, 0.6642], ["Se", "4f", 0.5073, 0.5105, 0.2819]], "relaxed_in": "r²SCAN+rVV10", "starting_structure": "a calculated one from the Alexandria database"}, "values": {"band_gap_eV": 0.0}, "ground_state": {"method": "r²SCAN+rVV10", "program": "dft", "energy_above_hull_meV_per_atom": 80, "band_gap_eV": 0.0, "magnetic_order": "none"}, "run_times": {"this_property": ["HSE06 single point with band energies (14 atoms, 50 k-points, bands at 10 k-points): 34 s on 32 vCPUs (AMD EPYC)."]}}